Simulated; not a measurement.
{"material": "amorphous Al₀.₇Sc₀.₃O₁.₅ on GaN", "family": "amorphous insulators on GaN and silicon carbide", "design": {"channel": "GaN", "host": "Al", "guest": "Sc", "share": 0.3, "nitrogen": 0}, "what": "one periodic stack of amorphous Al₀.₇Sc₀.₃O₁.₅ and GaN(0001), with two interfaces", "formula": "Al35Ga120Sc15H18N120O84", "method": "Quenched from the melt with the learned potential PET-MAD, and partly relaxed in r²SCAN with the channel's inner planes held. The barriers use this stack's line-up, HSE06 edges for the channel, and dielectric-dependent PBE0 edges for the vibrating glass. The channel is two mirrored halves, whose backs are capped with hydrogen and face each other across a gap.", "check_against_measurements": {"summary": "Barriers for holes were compared with 18 photoemission values from three groups, mostly of simple oxides on GaN. A change of insulator within one group's values was 0.63 eV off, against 1.03 eV for predicting no change, but among the metal oxides alone it was hardly better than predicting no change. Barriers for electrons failed the same check (1.6 eV off, no better than no change), and oxynitrides, the interface's own dipole and the other properties are unchecked.", "properties": {"barrier for holes": {"bar": "missed, with an error in a change of 0.63 eV, where 0.5 was allowed and predicting no change gives 1.03", "least_change_taken_as_resolved": "0.65 eV"}}, "failed": {"barrier for electrons": "an error in a change of 1.63 eV, against a bar of 0.50 and 1.60 for predicting no change"}}, "known_limit": "Against 12 measured cases on GaN and SiC, ten of this method's conduction edges were within about 0.8 eV, as often high as low. MgO's was about 3 eV too low, and that of an oxide of Al and Ti 1.5 eV too high. So a change in the barrier for electrons between insulators was no better than predicting none.", "caveats": ["By our own rule, a cell is partly crystallised if its cations' strongest Bragg peak is over half a perfect crystal's. Glassy ones have 0.15 to 0.4 of it, and some lie between.", "The hybrid's gaps of these glasses can miss those of real films by about 2 eV either way. Silica's is 9.9 eV against a measured 8.9 (Afanas'ev and Stesmans, 2000), and MgO's barriers on GaN are 2.3 eV for holes and 0.1 for electrons, against a measured 1.2 and 2.8 (Supardan and colleagues, 2019)."], "against_photoemission": "This very pair wasn't compared. In the check's Al₂O₃ on GaN, the insulator's conduction edge over the channel's valence edge is 0.13 eV above the median of 3 series of measurements (whose values span 0.8 eV), and the barrier for holes is within 0.1 eV of the median of 2 series of measurements (whose values span 0.8 eV). This design may miss by another amount.", "quench_ps": 13.8, "partly_crystallised": false, "strongest_bragg_peak_of_the_cations": 0.258, "barriers_ev": {"electrons": 2.685, "holes": 0.941}, "r2scan_gap_at_one_k_point_ev": 2.095, "largest_force_left_ev_angstrom": 0.052, "structure_from_learned_potential": {"lattice_angstrom": [[9.567, 5.524, 0.0], [-9.567, 5.524, 0.0], [0.0, 0.0, 46.099]], "sites_fractional": [["Ga", 0.0009, 0.5046, 0.6076], ["Ga", 0.1686, 0.8385, 0.6081], ["Ga", 0.9952, 0.995, 0.6095], ["Ga", 0.1646, 0.3307, 0.6103], ["Ga", 0.3326, 0.6652, 0.6069], ["Ga", 0.3305, 0.1625, 0.6072], ["Ga", 0.4992, 0.4998, 0.6087], ["Ga", 0.6664, 0.8299, 0.608], ["Ga", 0.5075, 0.0056, 0.6095], ["Ga", 0.67, 0.3327, 0.6065], ["Ga", 0.8341, 0.665, 0.6056], ["Ga", 0.8356, 0.1644, 0.6084], ["N", 0.1688, 0.6708, 0.5944], ["N", 0.3382, 0.0007, 0.5947], ["N", 0.1621, 0.1634, 0.595], ["N", 0.33, 0.4969, 0.5945], ["N", 0.5011, 0.8345, 0.5955], ["N", 0.4999, 0.3317, 0.5953], ["N", 0.6648, 0.6633, 0.5937], ["N", 0.8308, 0.9969, 0.5943], ["N", 0.6712, 0.1672, 0.5936], ["N", 0.8346, 0.4999, 0.5929], ["N", 0.002, 0.8329, 0.5939], ["N", 0.0022, 0.3363, 0.5958], ["Ga", 0.1668, 0.6673, 0.552], ["Ga", 0.3343, 0.9999, 0.5522], ["Ga", 0.1653, 0.1661, 0.5526], ["Ga", 0.3325, 0.4989, 0.5523], ["Ga", 0.5006, 0.8342, 0.5525], ["Ga", 0.5, 0.3334, 0.5524], ["Ga", 0.6659, 0.6662, 0.5518], ["Ga", 0.8333, 0.9997, 0.5523], ["Ga", 0.6673, 0.1664, 0.5519], ["Ga", 0.8335, 0.4998, 0.5513], ["Ga", 0.0006, 0.8337, 0.5519], ["Ga", 0.0007, 0.3337, 0.5527], ["N", 0.0, 0.5, 0.5384], ["N", 0.1667, 0.8333, 0.5384], ["N", 0.0, 0.0, 0.5384], ["N", 0.1667, 0.3333, 0.5384], ["N", 0.3333, 0.6667, 0.5384], ["N", 0.3333, 0.1667, 0.5384], ["N", 0.5, 0.5, 0.5384], ["N", 0.6667, 0.8333, 0.5384], ["N", 0.5, 0.0, 0.5384], ["N", 0.6667, 0.3333, 0.5384], ["N", 0.8333, 0.6667, 0.5384], ["N", 0.8333, 0.1667, 0.5384], ["Ga", 0.0, 0.5, 0.496], ["Ga", 0.1667, 0.8333, 0.496], ["Ga", 0.0, 0.0, 0.496], ["Ga", 0.1667, 0.3333, 0.496], ["Ga", 0.3333, 0.6667, 0.496], ["Ga", 0.3333, 0.1667, 0.496], ["Ga", 0.5, 0.5, 0.496], ["Ga", 0.6667, 0.8333, 0.496], ["Ga", 0.5, 0.0, 0.496], ["Ga", 0.6667, 0.3333, 0.496], ["Ga", 0.8333, 0.6667, 0.496], ["Ga", 0.8333, 0.1667, 0.496], ["N", 0.1667, 0.6667, 0.4821], ["N", 0.3333, 1.0, 0.4821], ["N", 0.1667, 0.1667, 0.4821], ["N", 0.3333, 0.5, 0.4821], ["N", 0.5, 0.8333, 0.4821], ["N", 0.5, 0.3333, 0.4821], ["N", 0.6667, 0.6667, 0.4821], ["N", 0.8333, 1.0, 0.4821], ["N", 0.6667, 0.1667, 0.4821], ["N", 0.8333, 0.5, 0.4821], ["N", 0.0, 0.8333, 0.4821], ["N", 1.0, 0.3333, 0.4821], ["Ga", 0.1667, 0.6667, 0.4396], ["Ga", 0.3333, 1.0, 0.4396], ["Ga", 0.1667, 0.1667, 0.4396], ["Ga", 0.3333, 0.5, 0.4396], ["Ga", 0.5, 0.8333, 0.4396], ["Ga", 0.5, 0.3333, 0.4396], ["Ga", 0.6667, 0.6667, 0.4396], ["Ga", 0.8333, 1.0, 0.4396], ["Ga", 0.6667, 0.1667, 0.4396], ["Ga", 0.8333, 0.5, 0.4396], ["Ga", 0.0, 0.8333, 0.4396], ["Ga", 1.0, 0.3333, 0.4396], ["N", 0.0, 0.5, 0.4257], ["N", 0.1667, 0.8333, 0.4257], ["N", 0.0, 0.0, 0.4257], ["N", 0.1667, 0.3333, 0.4257], ["N", 0.3333, 0.6667, 0.4257], ["N", 0.3333, 0.1667, 0.4257], ["N", 0.5, 0.5, 0.4257], ["N", 0.6667, 0.8333, 0.4257], ["N", 0.5, 0.0, 0.4257], ["N", 0.6667, 0.3333, 0.4257], ["N", 0.8333, 0.6667, 0.4257], ["N", 0.8333, 0.1667, 0.4257], ["Ga", 0.0, 0.5, 0.3833], ["Ga", 0.1667, 0.8333, 0.3833], ["Ga", 0.0, 0.0, 0.3833], ["Ga", 0.1667, 0.3333, 0.3833], ["Ga", 0.3333, 0.6667, 0.3833], ["Ga", 0.3333, 0.1667, 0.3833], ["Ga", 0.5, 0.5, 0.3833], ["Ga", 0.6667, 0.8333, 0.3833], ["Ga", 0.5, 0.0, 0.3833], ["Ga", 0.6667, 0.3333, 0.3833], ["Ga", 0.8333, 0.6667, 0.3833], ["Ga", 0.8333, 0.1667, 0.3833], ["N", 0.1667, 0.6667, 0.3694], ["N", 0.3333, 1.0, 0.3694], ["N", 0.1667, 0.1667, 0.3694], ["N", 0.3333, 0.5, 0.3694], ["N", 0.5, 0.8333, 0.3694], ["N", 0.5, 0.3333, 0.3694], ["N", 0.6667, 0.6667, 0.3694], ["N", 0.8333, 1.0, 0.3694], ["N", 0.6667, 0.1667, 0.3694], ["N", 0.8333, 0.5, 0.3694], ["N", 0.0, 0.8333, 0.3694], ["N", 1.0, 0.3333, 0.3694], ["H", 0.3333, 1.0, 0.3473], ["H", 0.1667, 0.1667, 0.3473], ["H", 0.3333, 0.5, 0.3473], ["H", 0.5, 0.8333, 0.3473], ["H", 0.6667, 0.6667, 0.3473], ["H", 0.6667, 0.1667, 0.3473], ["H", 0.8333, 0.5, 0.3473], ["H", 0.0, 0.8333, 0.3473], ["H", 1.0, 0.3333, 0.3473], ["Ga", 0.9912, 0.4921, 0.0002], ["Ga", 0.1634, 0.8301, 0.9993], ["Ga", 0.0066, 0.0023, 0.9992], ["Ga", 0.167, 0.331, 0.0009], ["Ga", 0.3327, 0.6676, 0.9998], ["Ga", 0.3372, 0.1708, 0.0013], ["Ga", 0.5027, 0.5051, 0.0027], ["Ga", 0.6758, 0.8357, 0.9974], ["Ga", 0.5012, 0.001, 0.9995], ["Ga", 0.6678, 0.3311, 0.0041], ["Ga", 0.8351, 0.6688, 0.0008], ["Ga", 0.8314, 0.1612, 0.9997], ["N", 0.1622, 0.6624, 0.0135], ["N", 0.3319, 0.9985, 0.0126], ["N", 0.1713, 0.1692, 0.0151], ["N", 0.3328, 0.5018, 0.0138], ["N", 0.5046, 0.8339, 0.0119], ["N", 0.5018, 0.3361, 0.0155], ["N", 0.6704, 0.6705, 0.0146], ["N", 0.8382, 0.9982, 0.0136], ["N", 0.6651, 0.1627, 0.0151], ["N", 0.8328, 0.5016, 0.0149], ["N", 0.0018, 0.8332, 0.0139], ["N", 0.9983, 0.3291, 0.0138], ["Ga", 0.166, 0.666, 0.056], ["Ga", 0.3332, 0.9997, 0.0559], ["Ga", 0.1666, 0.1666, 0.0567], ["Ga", 0.3326, 0.4999, 0.0565], ["Ga", 0.5014, 0.8333, 0.0554], ["Ga", 0.4998, 0.3334, 0.0573], ["Ga", 0.6677, 0.6681, 0.0565], ["Ga", 0.8339, 0.9991, 0.0557], ["Ga", 0.6667, 0.1652, 0.0569], ["Ga", 0.834, 0.5012, 0.057], ["Ga", 0.0008, 0.8338, 0.0562], ["Ga", 0.9993, 0.3324, 0.0562], ["N", 0.0, 0.5, 0.0702], ["N", 0.1667, 0.8333, 0.0702], ["N", 0.0, 0.0, 0.0702], ["N", 0.1667, 0.3333, 0.0702], ["N", 0.3333, 0.6667, 0.0702], ["N", 0.3333, 0.1667, 0.0702], ["N", 0.5, 0.5, 0.0702], ["N", 0.6667, 0.8333, 0.0702], ["N", 0.5, 0.0, 0.0702], ["N", 0.6667, 0.3333, 0.0702], ["N", 0.8333, 0.6667, 0.0702], ["N", 0.8333, 0.1667, 0.0702], ["Ga", 0.0, 0.5, 0.1127], ["Ga", 0.1667, 0.8333, 0.1127], ["Ga", 0.0, 0.0, 0.1127], ["Ga", 0.1667, 0.3333, 0.1127], ["Ga", 0.3333, 0.6667, 0.1127], ["Ga", 0.3333, 0.1667, 0.1127], ["Ga", 0.5, 0.5, 0.1127], ["Ga", 0.6667, 0.8333, 0.1127], ["Ga", 0.5, 0.0, 0.1127], ["Ga", 0.6667, 0.3333, 0.1127], ["Ga", 0.8333, 0.6667, 0.1127], ["Ga", 0.8333, 0.1667, 0.1127], ["N", 0.1667, 0.6667, 0.1266], ["N", 0.3333, 1.0, 0.1266], ["N", 0.1667, 0.1667, 0.1266], ["N", 0.3333, 0.5, 0.1266], ["N", 0.5, 0.8333, 0.1266], ["N", 0.5, 0.3333, 0.1266], ["N", 0.6667, 0.6667, 0.1266], ["N", 0.8333, 1.0, 0.1266], ["N", 0.6667, 0.1667, 0.1266], ["N", 0.8333, 0.5, 0.1266], ["N", 0.0, 0.8333, 0.1266], ["N", 1.0, 0.3333, 0.1266], ["Ga", 0.1667, 0.6667, 0.169], ["Ga", 0.3333, 1.0, 0.169], ["Ga", 0.1667, 0.1667, 0.169], ["Ga", 0.3333, 0.5, 0.169], ["Ga", 0.5, 0.8333, 0.169], ["Ga", 0.5, 0.3333, 0.169], ["Ga", 0.6667, 0.6667, 0.169], ["Ga", 0.8333, 1.0, 0.169], ["Ga", 0.6667, 0.1667, 0.169], ["Ga", 0.8333, 0.5, 0.169], ["Ga", 0.0, 0.8333, 0.169], ["Ga", 1.0, 0.3333, 0.169], ["N", 0.0, 0.5, 0.1829], ["N", 0.1667, 0.8333, 0.1829], ["N", 0.0, 0.0, 0.1829], ["N", 0.1667, 0.3333, 0.1829], ["N", 0.3333, 0.6667, 0.1829], ["N", 0.3333, 0.1667, 0.1829], ["N", 0.5, 0.5, 0.1829], ["N", 0.6667, 0.8333, 0.1829], ["N", 0.5, 0.0, 0.1829], ["N", 0.6667, 0.3333, 0.1829], ["N", 0.8333, 0.6667, 0.1829], ["N", 0.8333, 0.1667, 0.1829], ["Ga", 0.0, 0.5, 0.2254], ["Ga", 0.1667, 0.8333, 0.2254], ["Ga", 0.0, 0.0, 0.2254], ["Ga", 0.1667, 0.3333, 0.2254], ["Ga", 0.3333, 0.6667, 0.2254], ["Ga", 0.3333, 0.1667, 0.2254], ["Ga", 0.5, 0.5, 0.2254], ["Ga", 0.6667, 0.8333, 0.2254], ["Ga", 0.5, 0.0, 0.2254], ["Ga", 0.6667, 0.3333, 0.2254], ["Ga", 0.8333, 0.6667, 0.2254], ["Ga", 0.8333, 0.1667, 0.2254], ["N", 0.1667, 0.6667, 0.2392], ["N", 0.3333, 1.0, 0.2392], ["N", 0.1667, 0.1667, 0.2392], ["N", 0.3333, 0.5, 0.2392], ["N", 0.5, 0.8333, 0.2392], ["N", 0.5, 0.3333, 0.2392], ["N", 0.6667, 0.6667, 0.2392], ["N", 0.8333, 1.0, 0.2392], ["N", 0.6667, 0.1667, 0.2392], ["N", 0.8333, 0.5, 0.2392], ["N", 0.0, 0.8333, 0.2392], ["N", 1.0, 0.3333, 0.2392], ["H", 0.3333, 1.0, 0.2614], ["H", 0.1667, 0.1667, 0.2614], ["H", 0.3333, 0.5, 0.2614], ["H", 0.5, 0.8333, 0.2614], ["H", 0.6667, 0.6667, 0.2614], ["H", 0.6667, 0.1667, 0.2614], ["H", 0.8333, 0.5, 0.2614], ["H", 0.0, 0.8333, 0.2614], ["H", 1.0, 0.3333, 0.2614], ["Al", 0.9079, 0.2803, 0.8292], ["Sc", 0.1284, 0.9692, 0.7679], ["Al", 0.0635, 0.0019, 0.8989], ["O", 0.0229, 0.83, 0.9059], ["O", 0.8947, 0.0805, 0.7096], ["O", 0.0056, 0.0471, 0.7522], ["O", 0.1699, 0.3215, 0.717], ["O", 0.2969, 0.7059, 0.817], ["O", 0.7586, 0.2525, 0.8098], ["O", 0.7006, 0.8066, 0.9583], ["O", 0.1019, 0.6647, 0.8623], ["O", 0.8219, 0.6504, 0.646], ["O", 0.0215, 0.4403, 0.8139], ["Al", 0.0022, 0.7354, 0.9371], ["Al", 0.66, 0.1283, 0.7826], ["Al", 0.6761, 0.7233, 0.8684], ["Al", 0.727, 0.2511, 0.8778], ["O", 0.0596, 0.0254, 0.8608], ["O", 0.1238, 0.6146, 0.7733], ["O", 0.9948, 0.1878, 0.8221], ["Sc", 0.8907, 0.0529, 0.8621], ["O", 0.3541, 0.0028, 0.6965], ["Al", 0.2325, 0.0082, 0.6722], ["Sc", 0.4439, 0.388, 0.8328], ["Al", 0.7976, 0.4232, 0.9364], ["O", 0.6924, 0.8901, 0.8611], ["O", 0.3951, 0.7114, 0.8655], ["O", 0.5543, 0.0539, 0.6479], ["Al", 0.4972, 0.7671, 0.7249], ["O", 0.4269, 0.4486, 0.7476], ["O", 0.0061, 0.8203, 0.7364], ["O", 0.531, 0.5126, 0.9629], ["O", 0.7835, 0.4208, 0.8632], ["O", 0.0611, 0.8934, 0.8094], ["Al", 0.6543, 0.1009, 0.94], ["Al", 0.3304, 0.322, 0.6611], ["Sc", 0.5246, 0.9031, 0.8802], ["O", 0.462, 0.4861, 0.6479], ["O", 0.5054, 0.0147, 0.8016], ["O", 0.0119, 0.5594, 0.647], ["O", 0.1636, 0.3719, 0.7742], ["Al", 0.8385, 0.5091, 0.6627], ["O", 0.1712, 0.3252, 0.9601], ["O", 0.5278, 0.265, 0.8357], ["O", 0.9239, 0.5496, 0.7342], ["O", 0.8464, 0.1665, 0.6482], ["Al", 0.8162, 0.798, 0.661], ["O", 0.8477, 0.6752, 0.9597], ["O", 0.6529, 0.7836, 0.648], ["O", 0.75, 0.5044, 0.695], ["O", 0.2477, 0.196, 0.8152], ["Al", 0.4109, 0.6419, 0.831], ["Sc", 0.3677, 0.7907, 0.7785], ["O", 0.918, 0.3001, 0.7517], ["O", 0.7236, 0.2543, 0.9165], ["O", 0.7804, 0.7883, 0.7937], ["O", 0.9576, 0.9491, 0.6473], ["O", 0.6355, 0.7797, 0.7467], ["O", 0.163, 0.8078, 0.9579], ["O", 0.168, 0.3123, 0.6513], ["O", 0.334, 0.8243, 0.9067], ["O", 0.4933, 0.6219, 0.6994], ["Al", 0.8839, 0.7606, 0.8173], ["O", 0.1925, 0.8545, 0.6492], ["O", 0.1313, 0.0527, 0.6968], ["O", 0.2023, 0.1565, 0.9109], ["O", 0.3347, 0.6403, 0.7433], ["O", 0.762, 0.0452, 0.774], ["Sc", 0.1002, 0.6511, 0.8179], ["Al", 0.4723, 0.0853, 0.8341], ["Al", 0.6854, 0.863, 0.7805], ["Sc", 0.5495, 0.486, 0.7109], ["O", 0.6575, 0.4688, 0.9244], ["O", 0.5016, 0.841, 0.689], ["Al", 0.1794, 0.6899, 0.6618], ["Sc", 0.9989, 0.2455, 0.6822], ["Sc", 0.4293, 0.0581, 0.7402], ["O", 0.4919, 0.9146, 0.7435], ["O", 0.5771, 0.0922, 0.8652], ["O", 0.8947, 0.6077, 0.815], ["Al", 0.1903, 0.1804, 0.9469], ["O", 0.1705, 0.5192, 0.9038], ["O", 0.6956, 0.5702, 0.743], ["O", 0.3094, 0.6717, 0.9597], ["O", 0.6372, 0.1553, 0.6986], ["O", 0.3259, 0.6715, 0.6477], ["O", 0.6252, 0.2166, 0.7548], ["Al", 0.9043, 0.1305, 0.7475], ["O", 0.3029, 0.4548, 0.8246], ["O", 0.6552, 0.3179, 0.9642], ["Al", 0.1689, 0.2994, 0.809], ["Sc", 0.1225, 0.7089, 0.7361], ["O", 0.7196, 0.3487, 0.6454], ["Al", 0.9643, 0.9541, 0.7163], ["Al", 0.5015, 0.9965, 0.684], ["O", 0.2991, 0.9898, 0.8431], ["Al", 0.2432, 0.2071, 0.7194], ["O", 0.3082, 0.1568, 0.6474], ["Al", 0.7506, 0.9012, 0.9247], ["Al", 0.3301, 0.8315, 0.9441], ["Al", 0.8482, 0.6539, 0.7226], ["Al", 0.6805, 0.6364, 0.9409], ["O", 0.5933, 0.476, 0.8038], ["O", 0.386, 0.3043, 0.6956], ["O", 0.1724, 0.687, 0.698], ["O", 0.5331, 0.5888, 0.8506], ["O", 0.2573, 0.8878, 0.7623], ["Al", 0.1747, 0.0318, 0.8339], ["O", 0.9042, 0.0071, 0.9051], ["O", 0.6877, 0.7274, 0.9077], ["Sc", 0.1437, 0.482, 0.9427], ["O", 0.3614, 0.2219, 0.9612], ["Sc", 0.7221, 0.4128, 0.8203], ["Sc", 0.9193, 0.6298, 0.8762], ["Sc", 0.5866, 0.5945, 0.7728], ["Al", 0.239, 0.6722, 0.8838], ["Al", 0.4852, 0.6981, 0.6668], ["O", 0.0609, 0.0226, 0.9619], ["O", 0.862, 0.2217, 0.8651], ["O", 0.2921, 0.1341, 0.7475], ["Al", 0.5278, 0.3584, 0.9499], ["O", 0.5235, 0.7393, 0.7985], ["O", 0.9563, 0.4535, 0.9606], ["Al", 0.2751, 0.4577, 0.7431], ["O", 0.4806, 0.9921, 0.9581], ["O", 0.8867, 0.344, 0.6873], ["O", 0.9303, 0.5734, 0.9172], ["O", 0.841, 0.7919, 0.6983], ["O", 0.784, 0.1144, 0.9624], ["Sc", 0.7869, 0.3467, 0.725], ["Al", 0.0414, 0.4329, 0.7756], ["O", 0.8319, 0.7364, 0.8548], ["O", 0.6375, 0.966, 0.9165], ["Al", 0.7289, 0.2125, 0.6649]]}, "structure_after_r2scan": {"lattice_angstrom": [[9.567, 5.524, 0.0], [-9.567, 5.524, 0.0], [0.0, 0.0, 46.099]], "sites_fractional": [["Ga", 0.0007, 0.5055, 0.6076], ["Ga", 0.1681, 0.8393, 0.6082], ["Ga", 0.9942, 0.9948, 0.6097], ["Ga", 0.164, 0.3317, 0.6105], ["Ga", 0.3323, 0.6664, 0.6072], ["Ga", 0.3298, 0.1631, 0.6076], ["Ga", 0.4993, 0.4989, 0.6092], ["Ga", 0.6656, 0.8304, 0.6082], ["Ga", 0.5069, 0.0068, 0.6097], ["Ga", 0.6693, 0.3339, 0.6063], ["Ga", 0.8347, 0.6643, 0.6067], ["Ga", 0.8357, 0.1662, 0.6087], ["N", 0.1689, 0.6719, 0.5944], ["N", 0.3377, 0.0015, 0.5949], ["N", 0.1615, 0.1642, 0.5952], ["N", 0.3305, 0.4984, 0.5949], ["N", 0.5009, 0.8357, 0.5956], ["N", 0.4989, 0.331, 0.595], ["N", 0.6655, 0.6638, 0.5942], ["N", 0.8303, 0.9981, 0.5946], ["N", 0.6709, 0.1679, 0.5937], ["N", 0.8347, 0.5005, 0.5928], ["N", 0.0014, 0.8328, 0.594], ["N", 0.0022, 0.3373, 0.5957], ["Ga", 0.167, 0.6677, 0.5522], ["Ga", 0.3344, 0.0002, 0.5524], ["Ga", 0.1652, 0.1663, 0.5528], ["Ga", 0.3325, 0.4991, 0.5526], ["Ga", 0.5006, 0.8344, 0.5527], ["Ga", 0.4998, 0.3333, 0.5525], ["Ga", 0.6662, 0.666, 0.5522], ["Ga", 0.8331, 0.9998, 0.5525], ["Ga", 0.6674, 0.1664, 0.5521], ["Ga", 0.8337, 0.5003, 0.5514], ["Ga", 0.0005, 0.8337, 0.5521], ["Ga", 0.0007, 0.3338, 0.5529], ["N", 0.0, 0.5, 0.5384], ["N", 0.1667, 0.8333, 0.5384], ["N", 0.0, 0.0, 0.5384], ["N", 0.1667, 0.3333, 0.5384], ["N", 0.3333, 0.6667, 0.5384], ["N", 0.3333, 0.1667, 0.5384], ["N", 0.5, 0.5, 0.5384], ["N", 0.6667, 0.8333, 0.5384], ["N", 0.5, 0.0, 0.5384], ["N", 0.6667, 0.3333, 0.5384], ["N", 0.8333, 0.6667, 0.5384], ["N", 0.8333, 0.1667, 0.5384], ["Ga", 0.0, 0.5, 0.496], ["Ga", 0.1667, 0.8333, 0.496], ["Ga", 0.0, 0.0, 0.496], ["Ga", 0.1667, 0.3333, 0.496], ["Ga", 0.3333, 0.6667, 0.496], ["Ga", 0.3333, 0.1667, 0.496], ["Ga", 0.5, 0.5, 0.496], ["Ga", 0.6667, 0.8333, 0.496], ["Ga", 0.5, 0.0, 0.496], ["Ga", 0.6667, 0.3333, 0.496], ["Ga", 0.8333, 0.6667, 0.496], ["Ga", 0.8333, 0.1667, 0.496], ["N", 0.1667, 0.6667, 0.4821], ["N", 0.3333, 1.0, 0.4821], ["N", 0.1667, 0.1667, 0.4821], ["N", 0.3333, 0.5, 0.4821], ["N", 0.5, 0.8333, 0.4821], ["N", 0.5, 0.3333, 0.4821], ["N", 0.6667, 0.6667, 0.4821], ["N", 0.8333, 1.0, 0.4821], ["N", 0.6667, 0.1667, 0.4821], ["N", 0.8333, 0.5, 0.4821], ["N", 0.0, 0.8333, 0.4821], ["N", 1.0, 0.3333, 0.4821], ["Ga", 0.1667, 0.6667, 0.4396], ["Ga", 0.3333, 1.0, 0.4396], ["Ga", 0.1667, 0.1667, 0.4396], ["Ga", 0.3333, 0.5, 0.4396], ["Ga", 0.5, 0.8333, 0.4396], ["Ga", 0.5, 0.3333, 0.4396], ["Ga", 0.6667, 0.6667, 0.4396], ["Ga", 0.8333, 1.0, 0.4396], ["Ga", 0.6667, 0.1667, 0.4396], ["Ga", 0.8333, 0.5, 0.4396], ["Ga", 0.0, 0.8333, 0.4396], ["Ga", 1.0, 0.3333, 0.4396], ["N", 0.0, 0.5, 0.4257], ["N", 0.1667, 0.8333, 0.4257], ["N", 0.0, 0.0, 0.4257], ["N", 0.1667, 0.3333, 0.4257], ["N", 0.3333, 0.6667, 0.4257], ["N", 0.3333, 0.1667, 0.4257], ["N", 0.5, 0.5, 0.4257], ["N", 0.6667, 0.8333, 0.4257], ["N", 0.5, 0.0, 0.4257], ["N", 0.6667, 0.3333, 0.4257], ["N", 0.8333, 0.6667, 0.4257], ["N", 0.8333, 0.1667, 0.4257], ["Ga", 0.0, 0.5, 0.3833], ["Ga", 0.1667, 0.8333, 0.3833], ["Ga", 0.0, 0.0, 0.3833], ["Ga", 0.1667, 0.3333, 0.3833], ["Ga", 0.3333, 0.6667, 0.3833], ["Ga", 0.3333, 0.1667, 0.3833], ["Ga", 0.5, 0.5, 0.3833], ["Ga", 0.6667, 0.8333, 0.3833], ["Ga", 0.5, 0.0, 0.3833], ["Ga", 0.6667, 0.3333, 0.3833], ["Ga", 0.8333, 0.6667, 0.3833], ["Ga", 0.8333, 0.1667, 0.3833], ["N", 0.1667, 0.6667, 0.3694], ["N", 0.3333, 1.0, 0.3694], ["N", 0.1667, 0.1667, 0.3694], ["N", 0.3333, 0.5, 0.3694], ["N", 0.5, 0.8333, 0.3694], ["N", 0.5, 0.3333, 0.3694], ["N", 0.6667, 0.6667, 0.3694], ["N", 0.8333, 1.0, 0.3694], ["N", 0.6667, 0.1667, 0.3694], ["N", 0.8333, 0.5, 0.3694], ["N", 0.0, 0.8333, 0.3694], ["N", 1.0, 0.3333, 0.3694], ["H", 0.3333, 1.0, 0.3473], ["H", 0.1667, 0.1667, 0.3473], ["H", 0.3333, 0.5, 0.3473], ["H", 0.5, 0.8333, 0.3473], ["H", 0.6667, 0.6667, 0.3473], ["H", 0.6667, 0.1667, 0.3473], ["H", 0.8333, 0.5, 0.3473], ["H", 0.0, 0.8333, 0.3473], ["H", 1.0, 0.3333, 0.3473], ["Ga", 0.9897, 0.492, 0.0], ["Ga", 0.1612, 0.8299, 0.9995], ["Ga", 0.0049, 0.0025, 0.9994], ["Ga", 0.1654, 0.3309, 0.0006], ["Ga", 0.3308, 0.6676, 0.9996], ["Ga", 0.336, 0.1711, 0.001], ["Ga", 0.5011, 0.5052, 0.0026], ["Ga", 0.6739, 0.8356, 0.9976], ["Ga", 0.4996, 0.001, 0.9995], ["Ga", 0.6665, 0.3318, 0.0041], ["Ga", 0.8333, 0.6689, 0.0008], ["Ga", 0.8291, 0.1612, 0.9993], ["N", 0.1608, 0.6625, 0.0136], ["N", 0.3304, 0.9987, 0.0127], ["N", 0.1706, 0.1698, 0.015], ["N", 0.3314, 0.502, 0.0136], ["N", 0.5027, 0.8338, 0.012], ["N", 0.5003, 0.3362, 0.0155], ["N", 0.669, 0.6704, 0.0147], ["N", 0.8366, 0.9986, 0.0136], ["N", 0.6636, 0.1633, 0.0151], ["N", 0.8318, 0.502, 0.0149], ["N", 0.0002, 0.8333, 0.014], ["N", 0.9969, 0.3288, 0.0137], ["Ga", 0.1656, 0.666, 0.0559], ["Ga", 0.3328, 0.9997, 0.0558], ["Ga", 0.1669, 0.167, 0.0566], ["Ga", 0.3325, 0.5002, 0.0563], ["Ga", 0.5013, 0.8335, 0.0553], ["Ga", 0.4995, 0.3335, 0.0572], ["Ga", 0.6678, 0.6682, 0.0565], ["Ga", 0.8338, 0.9995, 0.0557], ["Ga", 0.6664, 0.1653, 0.0568], ["Ga", 0.834, 0.5012, 0.0569], ["Ga", 0.0003, 0.8338, 0.0562], ["Ga", 0.9993, 0.3323, 0.056], ["N", 0.0, 0.5, 0.0702], ["N", 0.1667, 0.8333, 0.0702], ["N", 0.0, 0.0, 0.0702], ["N", 0.1667, 0.3333, 0.0702], ["N", 0.3333, 0.6667, 0.0702], ["N", 0.3333, 0.1667, 0.0702], ["N", 0.5, 0.5, 0.0702], ["N", 0.6667, 0.8333, 0.0702], ["N", 0.5, 0.0, 0.0702], ["N", 0.6667, 0.3333, 0.0702], ["N", 0.8333, 0.6667, 0.0702], ["N", 0.8333, 0.1667, 0.0702], ["Ga", 0.0, 0.5, 0.1127], ["Ga", 0.1667, 0.8333, 0.1127], ["Ga", 0.0, 0.0, 0.1127], ["Ga", 0.1667, 0.3333, 0.1127], ["Ga", 0.3333, 0.6667, 0.1127], ["Ga", 0.3333, 0.1667, 0.1127], ["Ga", 0.5, 0.5, 0.1127], ["Ga", 0.6667, 0.8333, 0.1127], ["Ga", 0.5, 0.0, 0.1127], ["Ga", 0.6667, 0.3333, 0.1127], ["Ga", 0.8333, 0.6667, 0.1127], ["Ga", 0.8333, 0.1667, 0.1127], ["N", 0.1667, 0.6667, 0.1266], ["N", 0.3333, 1.0, 0.1266], ["N", 0.1667, 0.1667, 0.1266], ["N", 0.3333, 0.5, 0.1266], ["N", 0.5, 0.8333, 0.1266], ["N", 0.5, 0.3333, 0.1266], ["N", 0.6667, 0.6667, 0.1266], ["N", 0.8333, 1.0, 0.1266], ["N", 0.6667, 0.1667, 0.1266], ["N", 0.8333, 0.5, 0.1266], ["N", 0.0, 0.8333, 0.1266], ["N", 1.0, 0.3333, 0.1266], ["Ga", 0.1667, 0.6667, 0.169], ["Ga", 0.3333, 1.0, 0.169], ["Ga", 0.1667, 0.1667, 0.169], ["Ga", 0.3333, 0.5, 0.169], ["Ga", 0.5, 0.8333, 0.169], ["Ga", 0.5, 0.3333, 0.169], ["Ga", 0.6667, 0.6667, 0.169], ["Ga", 0.8333, 1.0, 0.169], ["Ga", 0.6667, 0.1667, 0.169], ["Ga", 0.8333, 0.5, 0.169], ["Ga", 0.0, 0.8333, 0.169], ["Ga", 1.0, 0.3333, 0.169], ["N", 0.0, 0.5, 0.1829], ["N", 0.1667, 0.8333, 0.1829], ["N", 0.0, 0.0, 0.1829], ["N", 0.1667, 0.3333, 0.1829], ["N", 0.3333, 0.6667, 0.1829], ["N", 0.3333, 0.1667, 0.1829], ["N", 0.5, 0.5, 0.1829], ["N", 0.6667, 0.8333, 0.1829], ["N", 0.5, 0.0, 0.1829], ["N", 0.6667, 0.3333, 0.1829], ["N", 0.8333, 0.6667, 0.1829], ["N", 0.8333, 0.1667, 0.1829], ["Ga", 0.0, 0.5, 0.2254], ["Ga", 0.1667, 0.8333, 0.2254], ["Ga", 0.0, 0.0, 0.2254], ["Ga", 0.1667, 0.3333, 0.2254], ["Ga", 0.3333, 0.6667, 0.2254], ["Ga", 0.3333, 0.1667, 0.2254], ["Ga", 0.5, 0.5, 0.2254], ["Ga", 0.6667, 0.8333, 0.2254], ["Ga", 0.5, 0.0, 0.2254], ["Ga", 0.6667, 0.3333, 0.2254], ["Ga", 0.8333, 0.6667, 0.2254], ["Ga", 0.8333, 0.1667, 0.2254], ["N", 0.1667, 0.6667, 0.2392], ["N", 0.3333, 1.0, 0.2392], ["N", 0.1667, 0.1667, 0.2392], ["N", 0.3333, 0.5, 0.2392], ["N", 0.5, 0.8333, 0.2392], ["N", 0.5, 0.3333, 0.2392], ["N", 0.6667, 0.6667, 0.2392], ["N", 0.8333, 1.0, 0.2392], ["N", 0.6667, 0.1667, 0.2392], ["N", 0.8333, 0.5, 0.2392], ["N", 0.0, 0.8333, 0.2392], ["N", 1.0, 0.3333, 0.2392], ["H", 0.3333, 1.0, 0.2614], ["H", 0.1667, 0.1667, 0.2614], ["H", 0.3333, 0.5, 0.2614], ["H", 0.5, 0.8333, 0.2614], ["H", 0.6667, 0.6667, 0.2614], ["H", 0.6667, 0.1667, 0.2614], ["H", 0.8333, 0.5, 0.2614], ["H", 0.0, 0.8333, 0.2614], ["H", 1.0, 0.3333, 0.2614], ["Al", 0.8906, 0.2763, 0.8289], ["Sc", 0.108, 0.966, 0.7679], ["Al", 0.0514, 0.0006, 0.8991], ["O", 0.0083, 0.828, 0.9063], ["O", 0.8849, 0.0868, 0.7087], ["O", 0.9824, 0.0409, 0.7519], ["O", 0.1598, 0.3243, 0.7167], ["O", 0.2833, 0.709, 0.8177], ["O", 0.7433, 0.2542, 0.8097], ["O", 0.696, 0.8066, 0.9585], ["O", 0.0887, 0.6616, 0.8629], ["O", 0.8223, 0.6476, 0.6469], ["O", 0.0069, 0.4355, 0.8138], ["Al", 0.9966, 0.7355, 0.9373], ["Al", 0.6432, 0.1292, 0.7828], ["Al", 0.6632, 0.7239, 0.8685], ["Al", 0.7127, 0.2524, 0.8778], ["O", 0.0456, 0.0266, 0.8613], ["O", 0.1094, 0.6123, 0.7737], ["O", 0.9801, 0.1861, 0.8223], ["Sc", 0.8785, 0.0546, 0.8627], ["O", 0.3459, 0.0077, 0.6974], ["Al", 0.222, 0.007, 0.6727], ["Sc", 0.4293, 0.3908, 0.8329], ["Al", 0.7943, 0.4237, 0.9364], ["O", 0.6804, 0.8914, 0.8616], ["O", 0.3841, 0.7138, 0.8656], ["O", 0.5492, 0.0551, 0.6483], ["Al", 0.4832, 0.7695, 0.7257], ["O", 0.4148, 0.4507, 0.747], ["O", 0.9927, 0.8185, 0.736], ["O", 0.5284, 0.5134, 0.9629], ["O", 0.7709, 0.4226, 0.8637], ["O", 0.0441, 0.9, 0.8097], ["Al", 0.647, 0.1004, 0.9399], ["Al", 0.3236, 0.3183, 0.6612], ["Sc", 0.5124, 0.9046, 0.8803], ["O", 0.4611, 0.4744, 0.6479], ["O", 0.4884, 0.0203, 0.802], ["O", 0.0124, 0.5593, 0.6467], ["O", 0.1496, 0.3716, 0.7739], ["Al", 0.8391, 0.5012, 0.6646], ["O", 0.168, 0.3248, 0.9599], ["O", 0.5149, 0.2695, 0.8367], ["O", 0.9106, 0.5488, 0.7349], ["O", 0.8445, 0.1722, 0.6485], ["Al", 0.8099, 0.7929, 0.6609], ["O", 0.8427, 0.6745, 0.9599], ["O", 0.6471, 0.7832, 0.6482], ["O", 0.7394, 0.5037, 0.6951], ["O", 0.2351, 0.2014, 0.8161], ["Al", 0.3985, 0.6446, 0.8312], ["Sc", 0.3516, 0.7899, 0.7792], ["O", 0.9027, 0.2987, 0.7511], ["O", 0.7158, 0.2541, 0.9166], ["O", 0.7648, 0.7873, 0.7942], ["O", 0.9517, 0.9433, 0.6471], ["O", 0.6213, 0.7809, 0.7471], ["O", 0.1568, 0.8075, 0.9582], ["O", 0.163, 0.3134, 0.6515], ["O", 0.3213, 0.8234, 0.907], ["O", 0.4795, 0.625, 0.6991], ["Al", 0.8703, 0.7624, 0.8177], ["O", 0.1886, 0.8559, 0.6495], ["O", 0.1199, 0.0529, 0.697], ["O", 0.195, 0.1512, 0.911], ["O", 0.3207, 0.6409, 0.7435], ["O", 0.7438, 0.0448, 0.774], ["Sc", 0.0846, 0.6449, 0.8184], ["Al", 0.4561, 0.0894, 0.8348], ["Al", 0.6708, 0.863, 0.7808], ["Sc", 0.5382, 0.4898, 0.7101], ["O", 0.6548, 0.4711, 0.9241], ["O", 0.4966, 0.8504, 0.6902], ["Al", 0.1755, 0.6921, 0.6621], ["Sc", 0.9947, 0.2566, 0.6826], ["Sc", 0.409, 0.0561, 0.7421], ["O", 0.4757, 0.9156, 0.7442], ["O", 0.5617, 0.0939, 0.8657], ["O", 0.883, 0.6104, 0.8153], ["Al", 0.1864, 0.1795, 0.9468], ["O", 0.1662, 0.5182, 0.9035], ["O", 0.6822, 0.5707, 0.7425], ["O", 0.3032, 0.6714, 0.9597], ["O", 0.6342, 0.1605, 0.6984], ["O", 0.325, 0.6781, 0.648], ["O", 0.6083, 0.2162, 0.7547], ["Al", 0.8846, 0.1273, 0.7471], ["O", 0.2887, 0.4585, 0.8244], ["O", 0.6524, 0.3217, 0.9643], ["Al", 0.1541, 0.3022, 0.8093], ["Sc", 0.1089, 0.7076, 0.7365], ["O", 0.7156, 0.3492, 0.645], ["Al", 0.9498, 0.9554, 0.7158], ["Al", 0.4943, 0.0041, 0.6849], ["O", 0.2834, 0.9936, 0.8438], ["Al", 0.2313, 0.2082, 0.7196], ["O", 0.2994, 0.153, 0.6477], ["Al", 0.7401, 0.9006, 0.9248], ["Al", 0.3232, 0.8312, 0.9442], ["Al", 0.8359, 0.6533, 0.7226], ["Al", 0.6763, 0.6379, 0.9408], ["O", 0.5799, 0.4772, 0.8038], ["O", 0.3754, 0.3022, 0.6962], ["O", 0.16, 0.6867, 0.6981], ["O", 0.5201, 0.5909, 0.8507], ["O", 0.2386, 0.8856, 0.7631], ["Al", 0.1604, 0.036, 0.8342], ["O", 0.8943, 0.0092, 0.9057], ["O", 0.677, 0.7273, 0.9078], ["Sc", 0.1385, 0.4804, 0.9422], ["O", 0.3588, 0.223, 0.9609], ["Sc", 0.7078, 0.4156, 0.8207], ["Sc", 0.9073, 0.6303, 0.8769], ["Sc", 0.5744, 0.5951, 0.7726], ["Al", 0.2278, 0.6717, 0.8839], ["Al", 0.4837, 0.7138, 0.6678], ["O", 0.0568, 0.0232, 0.962], ["O", 0.8452, 0.2205, 0.8648], ["O", 0.2724, 0.1331, 0.7483], ["Al", 0.5251, 0.3603, 0.9494], ["O", 0.5088, 0.7415, 0.7987], ["O", 0.9512, 0.4507, 0.9608], ["Al", 0.263, 0.4592, 0.7433], ["O", 0.4738, 0.9912, 0.9584], ["O", 0.8779, 0.3576, 0.6862], ["O", 0.9282, 0.5736, 0.9176], ["O", 0.8269, 0.7915, 0.6985], ["O", 0.776, 0.1125, 0.9624], ["Sc", 0.7695, 0.3468, 0.7251], ["Al", 0.0257, 0.4304, 0.7752], ["O", 0.8188, 0.7362, 0.8552], ["O", 0.6258, 0.9637, 0.9168], ["Al", 0.7219, 0.2127, 0.6645]]}, "definitions": "The barrier for holes is the channel's valence edge less the insulator's, and that for electrons is the insulator's conduction edge less the channel's. By our own rule, the glass's valence edge passes over one filled level for every 20 anions, which in oxides usually puts it 0.2 to 0.7 eV under the highest, and with nitrogen can put it further. Its conduction edge passes over up to as many empty levels that are spread over fewer than ten atoms.", "run_times": ["r²SCAN and HSE06 on the channel's crystal (4 atoms): 11 s on 16 vCPUs (Intel Xeon).", "melt, quench and vibrations of the glass with PET-MAD, 6 runs (115 atoms): 1,125 to 2,298 s each on 4 vCPUs (AMD EPYC, Intel Xeon).", "r²SCAN relaxation of the glass in the DFT code, 6 runs (115 atoms): 76 to 217 s each on 16 vCPUs (AMD EPYC, Intel Xeon).", "levels of the glass in the DFT code, once with HSE06 and twice with dielectric-dependent PBE0, 6 runs (115 atoms): 185 to 466 s each on 16 vCPUs (AMD EPYC, Intel Xeon).", "melt and quench of the insulator on the channel with PET-MAD, 10 runs (302 atoms): 669 to 1,725 s each on 16 vCPUs (AMD EPYC, Intel Xeon).", "r²SCAN relaxation of the stack in the DFT code, 10 runs (392 atoms): 335 to 822 s each on 16 vCPUs (AMD EPYC, Intel Xeon)."]}